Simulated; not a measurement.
{"formula": "Cu2Zn3(SO4)2(OH)6·4H2O", "space_group": "P-1", "property": "electronic permittivity and Born charges", "method": {"name": "HSE06 perturbation theory, with the ions held, on the structure from r²SCAN, in its magnetic order", "program": "dft", "known_error": "In our tests of HSE06 on 15 magnetic insulators, beside four in which it gave no value or didn't finish, the electronic permittivity was typically 6% from the measured one, and no crystal's mean error was much over 10%, except in two compounds of Eu, whose values were 20 and 51% too high, but no tested crystal was molecular or hydrogen-bonded."}, "notes": ["The indices and the reflectance, at normal incidence, hold well below the gap and above the vibrations, and the polarisability is by Clausius and Mossotti's relation. A single permittivity is a mean over directions, and the single index and the reflectance follow from the mean electronic permittivity. The principal indices are listed lowest first, and the birefringence is their spread.", "Tensors have x along a and y in the plane of a and b, and a Born tensor is that of the atom at its site's listed position, with a row for each direction of the field. An element's sites are numbered in the structure's order.", "The structure's stability wasn't tested in HSE06.", "The remaining notes are on the crystal's structure and ground state.", "r²SCAN can choose the wrong magnetic order, or give one to a crystal that really has none."], "caution": "The crystal's structure or ground state is in some doubt; see the notes after the results.", "values": {"electronic_permittivity": 2.58, "refractive_index": 1.61, "principal_refractive_indices": [1.581, 1.612, 1.626], "birefringence": 0.045, "reflectance_below_the_gap": 0.054, "electronic_polarisability_Å3_per_formula_unit": 29.5, "electronic_permittivity_tensor": [[2.64, 0, -0.03], [0, 2.6, 0.01], [-0.03, 0.01, 2.5]], "born_charges_e": [{"site": "Cu1", "mean": 1.86, "tensor": [[2.09, -0.08, -0.11], [-0.13, 2.0, -0.28], [0.04, 0.07, 1.5]]}, {"site": "Cu2", "mean": 1.91, "tensor": [[2.12, 0.1, -0.11], [0.16, 2.06, 0.28], [0.04, -0.1, 1.54]]}, {"site": "Zn1", "mean": 2.44, "tensor": [[2.33, -0.06, -0.18], [0.16, 2.43, -0.37], [-0.12, -0.12, 2.56]]}, {"site": "Zn2", "mean": 2.19, "tensor": [[2.47, -0.01, 0.12], [-0.03, 2.44, 0.01], [-0.18, 0.01, 1.67]]}, {"site": "H1", "mean": 0.39, "tensor": [[0.3, 0.01, 0.05], [0.02, 0.42, 0.05], [0, 0.03, 0.44]]}, {"site": "H2", "mean": 0.58, "tensor": [[0.62, -0.27, -0.07], [-0.31, 0.64, 0.12], [-0.1, 0.15, 0.47]]}, {"site": "H3", "mean": 0.68, "tensor": [[0.44, 0.2, 0.14], [0.33, 0.8, 0.53], [0.28, 0.53, 0.8]]}, {"site": "H4", "mean": 0.45, "tensor": [[0.39, 0.16, -0.18], [0.1, 0.4, -0.14], [-0.08, -0.09, 0.56]]}, {"site": "H5", "mean": 0.37, "tensor": [[0.32, -0.07, -0.04], [-0.03, 0.38, 0.02], [0, -0.01, 0.42]]}, {"site": "H6", "mean": 0.7, "tensor": [[0.75, -0.19, 0.52], [-0.12, 0.31, -0.23], [0.42, -0.26, 1.05]]}, {"site": "H7", "mean": 0.61, "tensor": [[1.04, 0.04, -0.28], [0.04, 0.31, -0.05], [-0.25, -0.03, 0.5]]}, {"site": "S", "mean": 3.62, "tensor": [[3.45, 0.18, -0.12], [-0.11, 3.54, 0.12], [-0.13, -0.09, 3.89]]}, {"site": "O1", "mean": -1.59, "tensor": [[-1.45, 0.49, 0.23], [0.53, -1.9, -0.61], [0.23, -0.59, -1.41]]}, {"site": "O2", "mean": -1.25, "tensor": [[-1.25, 0.02, -0.13], [0.02, -1.56, -0.04], [-0.02, 0, -0.93]]}, {"site": "O3", "mean": -1.55, "tensor": [[-1.08, -0.45, 0.28], [-0.42, -2.03, 0.53], [0.33, 0.61, -1.54]]}, {"site": "O4", "mean": -1.71, "tensor": [[-1.24, -0.03, -0.06], [0.03, -1.14, -0.02], [-0.09, 0.01, -2.74]]}, {"site": "O5", "mean": -1.13, "tensor": [[-1.32, 0.05, 0.06], [-0.01, -0.94, -0.12], [0.03, -0.16, -1.11]]}, {"site": "O6", "mean": -1.31, "tensor": [[-1.46, 0.15, -0.17], [0.04, -1.09, -0.12], [-0.16, -0.16, -1.38]]}, {"site": "O7", "mean": -1.35, "tensor": [[-1.52, -0.04, 0.16], [0, -1.42, 0.09], [0.08, 0.12, -1.11]]}, {"site": "O8", "mean": -1.3, "tensor": [[-1.51, -0.02, 0.08], [-0.04, -1.4, -0.02], [0.07, -0.1, -0.98]]}, {"site": "O9", "mean": -1.54, "tensor": [[-2.22, -0.2, -0.38], [-0.13, -1.0, 0.04], [-0.39, 0.09, -1.4]]}]}, "structure": {"cell": {"a": 5.387, "b": 6.344, "c": 10.511, "alpha": 94.97, "beta": 88.8, "gamma": 90.39}, "sites": [["Cu", "1a", 0, 0, 0], ["Cu", "1c", 0, 0.5, 0], ["Zn", "1b", 0, 0, 0.5], ["Zn", "2i", 0.49, 0.7498, 0.0037], ["H", "2i", 0.1041, 0.7879, 0.1792], ["H", "2i", 0.1827, 0.3347, 0.6362], ["H", "2i", 0.2177, 0.6468, 0.4351], ["H", "2i", 0.3257, 0.4977, 0.8219], ["H", "2i", 0.3095, 0.9899, 0.8191], ["H", "2i", 0.345, 0.73, 0.5657], ["H", "2i", 0.4142, 0.1994, 0.5861], ["S", "2i", 0.2319, 0.2971, 0.2807], ["O", "2i", 0.0707, 0.4715, 0.3353], ["O", "2i", 0.1344, 0.7658, 0.0881], ["O", "2i", 0.1511, 0.0942, 0.3283], ["O", "2i", 0.21, 0.2762, 0.1387], ["O", "2i", 0.2419, 0.1904, 0.618], ["O", "2i", 0.2834, 0.7746, 0.4842], ["O", "2i", 0.3203, 0.4839, 0.9129], ["O", "2i", 0.3219, 0.997, 0.9109], ["O", "2i", 0.4931, 0.3457, 0.3129]], "relaxed_in": "r²SCAN", "starting_structure": "a measured one from the Crystallography Open Database"}, "ground_state": {"method": "r²SCAN", "program": "dft", "energy_above_hull_meV_per_atom": 2, "magnetic_order": "ferrimagnetic"}, "notes_on_the_results": {"notes": ["The remaining notes are on the crystal's structure and ground state.", "Its opposed Cu moments are equal, as in an antiferromagnet, and it counts as ferrimagnetic only because no symmetry relates their sites.", "Without a U, the gap in r²SCAN of a compound with moments on an open d shell can be several times too narrow."]}, "run_times": {"this_property": ["HSE06 single point (39 atoms, 18 k-points, spin-polarised): 59 s on 16 vCPUs (Intel Xeon).", "HSE06 DFPT permittivity and Born charges with their ground state (39 atoms, 18 k-points, further k-points of its own for the field's response, spin-polarised): 10 min on 32 vCPUs (Intel Xeon).", "Together these used 5.9 vCPU-hours."]}}